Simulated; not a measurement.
{"formula": "C2H5N3OS", "space_group": "P2_1/c", "property": "orbital make-up of the electronic states", "method": {"name": "r²SCAN+rVV10, with Löwdin's projections of the states", "program": "our DFT code", "known_error": "In our tests on 61 crystals, our DFT code and VASP agreed within 0.05 eV on a centre and 1 point on a share nine times in ten, but another choice of orbitals often changes a share by 10 to 60% of itself, and typically moves a centre by 0.1 eV, or by 0.3 for an early metal's d and 0.7 for a metal's p."}, "notes": ["Our DFT code projects the states on free atoms' orbitals, made orthogonal by Löwdin's method, and our own script averages over energy, so counts and shares are approximate.", "A shell's centre is the mean energy of the middle 80% of its filled states, over all its element's atoms, and its marks are the means around their 10% and 90% points. Its count includes its share of the bonds, so a formally empty shell has one too.", "Energies are from the valence-band top, and states are counted down to −12 eV. A shell may have gaps between its marks, so its centre is a mean and needn't be a level. Weight in a distant band can pull a mark far out, and the centre too.", "The shares of the highest filled and the lowest empty state are means over any states that are degenerate with them. Those within 0.3 eV can differ, since a flatter band nearby can outweigh that state.", "The rest of the states lies in shells that aren't named, such as most elements' outer s, or in no orbital, as between the atoms.", "The remaining notes are on the crystal's structure and ground state.", "In a crystal of molecules, the gap in r²SCAN+rVV10 was typically 35 to 45% narrower than by G₀W₀ in our tests."], "caution": "Some of these results are doubtful; see the notes after them.", "values": {"filled_shells": {"C 2p": {"electrons_per_atom": 2.1, "centre_eV": -6.46, "lower_mark_eV": -10.3, "upper_mark_eV": -4.2}, "H 1s": {"electrons_per_atom": 0.5, "centre_eV": -7.92, "lower_mark_eV": -10.8, "upper_mark_eV": -2.8}, "O 2p": {"electrons_per_atom": 4.7, "centre_eV": -3.86, "lower_mark_eV": -7.6, "upper_mark_eV": -1.5}, "N 2p": {"electrons_per_atom": 3.7, "centre_eV": -6.09, "lower_mark_eV": -10.7, "upper_mark_eV": -1.3}, "S 3p": {"electrons_per_atom": 4.5, "centre_eV": -1.12, "lower_mark_eV": -4.5, "upper_mark_eV": -0.1}}, "shares_within_0.3_eV_of_the_valence_band_top_percent": {"S 3p": 83, "N 2p": 11, "O 2p": 2, "C 2p": 1, "H 1s": 1, "the rest": 2}, "shares_within_0.3_eV_of_the_conduction_band_bottom_percent": {"C 2p": 51, "N 2p": 20, "O 2p": 12, "S 3p": 4, "H 1s": 3, "the rest": 11}, "shares_of_the_highest_filled_state_percent": {"S 3p": 86, "N 2p": 10, "O 2p": 2, "C 2p": 1, "the rest": 2}, "shares_of_the_lowest_empty_state_percent": {"C 2p": 51, "N 2p": 24, "O 2p": 7, "S 3p": 5, "H 1s": 3, "the rest": 10}}, "structure": {"cell": {"a": 7.206, "b": 7.277, "c": 9.36, "beta": 98.34}, "sites": [["C", "4e", 0.0152, 0.2037, 0.3996], ["C", "4e", 0.4185, 0.7402, 0.7487], ["H", "4e", 0.115, 0.0129, 0.7126], ["H", "4e", 0.1311, 0.514, 0.8113], ["H", "4e", 0.1474, 0.5901, 0.5296], ["H", "4e", 0.382, 0.6317, 0.0502], ["H", "4e", 0.4426, 0.1956, 0.2297], ["O", "4e", 0.3614, 0.6281, 0.8304], ["N", "4e", 0.0084, 0.0483, 0.3258], ["N", "4e", 0.1467, 0.7202, 0.5734], ["N", "4e", 0.3182, 0.7012, 0.1242], ["S", "4e", 0.2225, 0.1916, 0.9617]], "relaxed_in": "r²SCAN+rVV10", "starting_structure": "a measured one from the Crystallography Open Database"}, "ground_state": {"method": "r²SCAN+rVV10", "program": "our DFT code", "energy_above_hull_meV_per_atom": 169, "magnetic_order": "none"}, "notes_on_the_results": {"notes": ["What a shell has below the lowest energy that is counted, as in the 2s bands of N, O and F, is left out, so its count can be short. That limit may run through a band here, so the marks and centres of C 2p, H 1s and N 2p may depend on it."]}, "run_times": {"this_property": ["Our DFT code, r²SCAN+rVV10 single point with density of states (48 atoms, 48 k-points, 384-point k-mesh for the density of states): 1.9 min on 16 vCPUs (Intel Xeon)."]}}